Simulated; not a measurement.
{"material": "ZrGe on GaAs(110)", "family": "metallic compounds on III–V and II–VI semiconductors", "design": {"semiconductor": "GaAs", "face": "(110)", "contact": "ZrGe"}, "name": "ZrGe on GaAs(110)", "semiconductor": "GaAs", "semiconductor_face": "(110)", "contact": "ZrGe", "contact_structure": "FeB type", "contact_space_group": "Pnma", "spin": "none, so any magnetic order is left out", "terminating_element": null, "segregated_element": null, "method": "Periodic cells of alternating semiconductor and contact, each with two interfaces and its own orientation of the contact, which takes the strain. The learned potential PET-MAD chose each cell's endings and arrangement. Our DFT code then relaxed all but the semiconductor's middle in r²SCAN (PAW, 480 eV). A barrier joins r²SCAN's Fermi level to the bulk's HSE06 band edges through the electrostatic potential in that middle, with spin–orbit coupling in the valence edge. It and the interface energy are means of the cell's two interfaces. The interface energy is against the bulk semiconductor and the strained contact, whose strain energy is the learned potential's, at the chemical potentials given, which are in the middle of any range that is left free, and against the pure element for any added atoms. That with no reservoir has each cell at the potentials that favour it least, of those that the two crystals allow. A relaxation has settled once its forces are under 0.12 eV/Å and the next step promises under 0.03 eV, or once they are under 0.35 eV/Å and two steps have gained under 0.03 eV.", "check_against_measurements": {"summary": "This method failed its comparison with measurements on such contacts. Against 47 published barriers of cleanly laid contacts on III–V crystals, nearly all pure metals and two on an antimony-covered face, it was 0.30 eV off (root mean square), and 0.19 eV too low on average. The difference between two contacts on one crystal was 0.22 eV off, which is worse than the 0.17 eV of predicting none, though the difference between two semiconductors under one metal did beat that. These compounds, the ordered alloys and interface energies are unchecked. So these values are this method's, and aren't known to be a real contact's.", "properties": {}}, "notes": ["arsenic's chemical potential is against its layers as r²SCAN relaxed them, which lie much further apart than in grey arsenic", "every interface is clean and at 0 K; the search lets the outer 3 to 4 Å of each crystal mix, which for a reactive metal can take up most or all of the contact, as that may be only 11 Å thick", "the search is short and can miss the lowest arrangement, and the barriers have no image lowering or band bending", "the k-mesh is shifted to leave out the zone's centre, so states at a band's very edge aren't sampled; a negative barrier means that the Fermi level lies in the band, and its size is rough", "VASP supplied the band edges' small steps from the k-mesh to the true extrema, and the spin–orbit shift"], "caution": "Some of these results are doubtful; see the notes after them.", "electron_barrier_eV": 0.65, "hole_barrier_eV": 0.58, "hse06_band_gap_eV": 1.23, "interface_energy_J_per_m2": 0.2, "interface_energy_with_no_reservoir_J_per_m2": 1.17, "values_are": "means over the cells", "cells_without_a_result": 0, "barrier_standard_error_eV": 0.14, "barrier_standard_error_is": "from these cells' scatter", "chemical_potentials_against_the_elements_eV": {"Ga": -0.45, "As": -0.45, "Zr": -0.88, "Ge": -0.88}, "cells": [{"contact_face": "(100)", "contact_strains_percent": [4.8, 2.5], "area_angstrom2": 45.5, "formula": "As26Ga22Ge16Zr20", "electron_barrier_eV": 0.51, "hole_barrier_eV": 0.71, "interface_energy_J_per_m2": -0.05, "k_mesh": [4, 4, 1], "largest_force_eV_per_angstrom": 0.064, "relaxation_settled": true, "thickest_mixed_layer_angstrom": 0.0, "contact_atoms": 36, "contact_atoms_over_3.6_angstrom_from_the_semiconductors": 28, "structure_from_the_learned_potential": {"lattice_angstrom": [[4.01, 5.671, 0.0], [-4.01, 5.671, 0.0], [-1.999, 2.827, 40.09]], "species": ["Ge", "Ge", "Ge", "Ge", "Zr", "Zr", "Zr", "Zr", "As", "As", "As", "As", "Ga", "Ga", "Ga", "Ga", "As", "As", "Ga", "As", "Ga", "As", "Ga", "As", "Ga", "As", "Ga", "As", "Ga", "As", "Ga", "As", "Ga", "As", "Ga", "As", "Ga", "As", "Ga", "As", "Ga", "As", "Ga", "As", "Ga", "As", "As", "As", "Ga", "Ga", "Ga", "Ga", "As", "As", "As", "As", "Zr", "Zr", "Zr", "Zr", "Ge", "Ge", "Ge", "Ge", "Zr", "Zr", "Zr", "Zr", "Ge", "Ge", "Ge", "Ge", "Zr", "Zr", "Zr", "Zr", "Ge", "Ge", "Ge", "Ge", "Zr", "Zr", "Zr", "Zr"], "cartesian_positions_angstrom": [[-0.005, 5.679, -15.182], [-0.005, 11.349, -15.182], [1.998, 7.421, -14.323], [-2.012, 7.421, -14.323], [2.0, 4.444, -13.682], [-2.009, 4.444, -13.682], [-0.006, 7.163, -12.413], [-0.006, 1.492, -12.413], [-0.007, 9.938, -11.884], [-0.007, 4.268, -11.884], [2.007, 7.137, -10.188], [-2.002, 7.137, -10.188], [0.006, 11.276, -9.868], [0.006, 5.605, -9.868], [2.007, 8.453, -8.09], [-2.002, 8.453, -8.09], [0.003, 9.86, -7.948], [0.003, 4.189, -7.948], [0.0, 0.0, -6.015], [-2.005, 7.088, -6.015], [0.0, 5.671, -6.015], [2.005, 7.088, -6.015], [2.005, 2.835, -4.01], [0.0, 9.924, -4.01], [-2.005, 2.835, -4.01], [0.0, 4.253, -4.01], [-4.01, 5.671, -2.005], [-2.005, 7.088, -2.005], [0.0, 5.671, -2.005], [2.005, 7.088, -2.005], [2.005, 2.835, 0.0], [0.0, 9.924, 0.0], [-2.005, 2.835, 0.0], [0.0, 4.253, 0.0], [0.0, 0.0, 2.005], [-2.005, 7.088, 2.005], [0.0, 5.671, 2.005], [2.005, 7.088, 2.005], [-2.005, 8.506, 4.01], [0.0, 9.924, 4.01], [-2.005, 2.835, 4.01], [0.0, 4.253, 4.01], [0.0, 0.0, 6.015], [-2.005, 7.088, 6.015], [0.0, 5.671, 6.015], [2.005, 7.088, 6.015], [-0.001, 9.86, 7.95], [-0.001, 4.19, 7.95], [-2.006, 8.453, 8.089], [2.004, 8.453, 8.089], [0.002, 11.276, 9.868], [0.002, 5.606, 9.868], [-2.006, 7.134, 10.187], [2.004, 7.134, 10.187], [-0.005, 9.927, 11.88], [-0.005, 4.256, 11.88], [-0.009, 7.151, 12.407], [-0.008, 1.481, 12.406], [-2.007, 4.431, 13.677], [2.003, 4.431, 13.677], [1.999, 7.408, 14.321], [-2.011, 7.408, 14.321], [-0.004, 5.662, 15.177], [-0.004, 11.333, 15.177], [-0.006, 2.904, 16.031], [-0.006, 8.574, 16.031], [2.002, 5.751, 17.068], [-2.008, 5.751, 17.068], [-2.008, 8.436, 17.951], [2.002, 8.436, 17.951], [-0.003, 4.569, 18.624], [-0.003, 10.24, 18.624], [-0.004, 1.602, 19.547], [-0.004, 7.272, 19.547], [2.003, 4.434, 20.538], [-2.006, 4.434, 20.538], [-2.008, 7.403, 21.46], [2.002, 7.403, 21.46], [-0.002, 5.6, 22.135], [-0.002, 11.27, 22.135], [-0.001, 2.916, 23.015], [-0.001, 8.587, 23.014], [2.004, 5.742, 24.056], [-2.006, 5.742, 24.056]]}, "structure_relaxed_in_r2scan": {"lattice_angstrom": [[4.01, 5.671, 0.0], [-4.01, 5.671, 0.0], [-2.002, 2.773, 40.004]], "species": ["Ge", "Ge", "Ge", "Ge", "Zr", "Zr", "Zr", "Zr", "As", "As", "As", "As", "Ga", "Ga", "Ga", "Ga", "As", "As", "Ga", "As", "Ga", "As", "Ga", "As", "Ga", "As", "Ga", "As", "Ga", "As", "Ga", "As", "Ga", "As", "Ga", "As", "Ga", "As", "Ga", "As", "Ga", "As", "Ga", "As", "Ga", "As", "As", "As", "Ga", "Ga", "Ga", "Ga", "As", "As", "As", "As", "Zr", "Zr", "Zr", "Zr", "Ge", "Ge", "Ge", "Ge", "Zr", "Zr", "Zr", "Zr", "Ge", "Ge", "Ge", "Ge", "Zr", "Zr", "Zr", "Zr", "Ge", "Ge", "Ge", "Ge", "Zr", "Zr", "Zr", "Zr"], "cartesian_positions_angstrom": [[-0.003, 5.777, -15.181], [-0.003, 11.447, -15.181], [2.002, 7.432, -14.32], [-2.007, 7.432, -14.32], [2.002, 4.446, -13.685], [-2.007, 4.446, -13.685], [-0.002, 7.162, -12.387], [-0.002, 1.492, -12.387], [-0.003, 9.922, -11.877], [-0.003, 4.251, -11.877], [2.004, 7.119, -10.184], [-2.006, 7.119, -10.184], [-0.0, 11.271, -9.859], [-0.0, 5.601, -9.859], [2.005, 8.443, -8.097], [-2.005, 8.443, -8.097], [-0.0, 9.854, -7.938], [-0.0, 4.184, -7.938], [0.0, 0.0, -6.015], [-2.005, 7.088, -6.015], [0.0, 5.671, -6.015], [2.005, 7.088, -6.015], [2.005, 2.835, -4.01], [0.0, 9.924, -4.01], [-2.005, 2.835, -4.01], [0.0, 4.253, -4.01], [-4.01, 5.671, -2.005], [-2.005, 7.088, -2.005], [0.0, 5.671, -2.005], [2.005, 7.088, -2.005], [2.005, 2.835, 0.0], [0.0, 9.924, 0.0], [-2.005, 2.835, 0.0], [0.0, 4.253, 0.0], [0.0, 0.0, 2.005], [-2.005, 7.088, 2.005], [0.0, 5.671, 2.005], [2.005, 7.088, 2.005], [-2.005, 8.506, 4.01], [0.0, 9.924, 4.01], [-2.005, 2.835, 4.01], [0.0, 4.253, 4.01], [0.0, 0.0, 6.015], [-2.005, 7.088, 6.015], [0.0, 5.671, 6.015], [2.005, 7.088, 6.015], [0.0, 9.85, 7.939], [0.0, 4.179, 7.939], [-2.005, 8.437, 8.103], [2.005, 8.437, 8.103], [0.001, 11.26, 9.865], [0.001, 5.589, 9.865], [-2.004, 7.106, 10.19], [2.006, 7.106, 10.19], [0.0, 9.906, 11.885], [0.0, 4.235, 11.885], [0.001, 7.143, 12.398], [0.001, 1.472, 12.398], [-2.005, 4.418, 13.698], [2.005, 4.418, 13.698], [2.005, 7.401, 14.332], [-2.004, 7.401, 14.332], [-0.0, 5.741, 15.201], [-0.0, 11.411, 15.201], [-0.0, 2.97, 15.998], [-0.0, 8.641, 15.998], [2.005, 5.811, 17.108], [-2.005, 5.811, 17.108], [-2.005, 8.502, 17.928], [2.005, 8.502, 17.928], [0.0, 4.537, 18.622], [0.0, 10.208, 18.622], [0.0, 1.577, 19.463], [0.0, 7.247, 19.463], [2.005, 4.409, 20.567], [-2.004, 4.409, 20.567], [-2.005, 7.365, 21.408], [2.005, 7.365, 21.408], [0.0, 5.658, 22.101], [0.0, 11.329, 22.101], [0.0, 2.964, 22.92], [0.0, 8.635, 22.92], [2.005, 5.784, 24.027], [-2.005, 5.784, 24.027]]}}, {"contact_face": "(110)", "contact_strains_percent": [4.8, -1.1], "area_angstrom2": 45.5, "formula": "As27Ga26Ge11Zr17", "electron_barrier_eV": 0.78, "hole_barrier_eV": 0.44, "interface_energy_J_per_m2": 0.44, "rough_electron_barriers_at_the_semiconductors_upper_and_lower_faces_from_the_field_in_its_middle_eV": [0.65, 0.91], "k_mesh": [6, 4, 1], "largest_force_eV_per_angstrom": 0.102, "relaxation_settled": true, "thickest_mixed_layer_angstrom": 2.3, "contact_atoms": 28, "contact_atoms_over_3.6_angstrom_from_the_semiconductors": 12, "structure_from_the_learned_potential": {"lattice_angstrom": [[0.0, 5.671, 0.0], [-8.019, 0.0, 0.0], [-1.67, 0.325, 38.611]], "species": ["Ge", "Ge", "Zr", "Zr", "Ge", "Ga", "Zr", "Zr", "As", "As", "Ga", "Zr", "As", "Ga", "As", "As", "Ga", "Ga", "Ga", "Ga", "As", "As", "Ga", "As", "Ga", "As", "Ga", "As", "Ga", "As", "Ga", "As", "Ga", "As", "Ga", "As", "Ga", "As", "Ga", "As", "Ga", "As", "Ga", "As", "Ga", "As", "Ga", "As", "Ga", "As", "As", "As", "Ga", "Ga", "Ga", "Ga", "As", "As", "As", "Zr", "Zr", "Ga", "As", "Zr", "Zr", "Ge", "Ge", "Zr", "Zr", "Ge", "Ge", "Zr", "Zr", "Ge", "Ge", "Zr", "Zr", "Ge", "Ge", "Zr", "Zr"], "cartesian_positions_angstrom": [[0.135, 1.724, -17.04], [-4.432, 4.56, -16.769], [-5.213, 1.584, -16.384], [-2.149, 5.742, -15.807], [-2.926, 2.769, -15.411], [-7.464, 5.705, -15.192], [-0.338, 3.05, -14.423], [-5.233, 4.349, -14.163], [-5.977, 1.585, -13.721], [-2.665, 4.587, -13.253], [-0.669, 0.613, -12.946], [-3.353, 1.712, -12.878], [-7.406, 4.266, -12.119], [-4.938, 3.722, -11.313], [-2.129, 1.408, -10.268], [-5.942, 1.581, -10.074], [-7.99, 5.781, -10.084], [-4.105, 5.628, -9.882], [-2.002, 2.782, -8.124], [-6.028, 2.847, -7.997], [-8.027, 4.282, -8.08], [-3.997, 4.21, -7.927], [-4.01, 0.0, -6.015], [-6.015, 1.418, -6.015], [0.0, 0.0, -6.015], [-2.005, 1.418, -6.015], [-2.005, 2.835, -4.01], [-4.01, 4.253, -4.01], [-6.015, 2.835, -4.01], [0.0, 4.253, -4.01], [0.0, 0.0, -2.005], [-2.005, 1.418, -2.005], [-4.01, 0.0, -2.005], [-6.015, 1.418, -2.005], [-6.015, 2.835, 0.0], [0.0, 4.253, 0.0], [-2.005, 2.835, 0.0], [-4.01, 4.253, 0.0], [-4.01, 0.0, 2.005], [-6.015, 1.418, 2.005], [0.0, 0.0, 2.005], [-2.005, 1.418, 2.005], [-2.005, 2.835, 4.01], [-4.01, 4.253, 4.01], [-6.015, 2.835, 4.01], [0.0, 4.253, 4.01], [0.0, 0.0, 6.015], [-2.005, 1.418, 6.015], [-4.01, 0.0, 6.015], [-6.015, 1.418, 6.015], [-4.011, 4.161, 7.911], [-8.004, 4.296, 8.086], [-6.052, 2.806, 8.025], [-1.939, 2.84, 8.068], [-4.08, 5.73, 9.685], [-7.984, 5.556, 10.239], [-2.139, 1.471, 10.135], [-6.072, 1.512, 10.077], [-3.67, 4.464, 11.805], [-4.312, 1.698, 12.165], [-1.275, 5.985, 12.649], [-1.792, 3.12, 12.722], [-6.652, 5.93, 13.217], [-7.359, 3.209, 13.868], [-4.398, 4.763, 14.364], [-5.063, 2.09, 14.766], [-1.715, 4.708, 15.044], [-2.466, 1.816, 15.449], [-7.42, 6.084, 15.961], [-0.2, 3.088, 16.437], [-4.802, 5.977, 16.779], [-5.596, 3.269, 17.207], [-2.5, 4.734, 17.704], [-3.291, 2.04, 18.1], [-7.892, 4.892, 18.43], [-0.686, 1.906, 18.886], [-5.611, 6.102, 19.39], [-6.412, 3.133, 19.807], [-2.982, 5.97, 20.157], [-3.79, 3.274, 20.572], [-0.684, 4.711, 21.042]]}, "structure_relaxed_in_r2scan": {"lattice_angstrom": [[0.0, 5.671, 0.0], [-8.019, 0.0, 0.0], [-1.576, 0.328, 38.589]], "species": ["Ge", "Ge", "Zr", "Zr", "Ge", "Ga", "Zr", "Zr", "As", "As", "Ga", "Zr", "As", "Ga", "As", "As", "Ga", "Ga", "Ga", "Ga", "As", "As", "Ga", "As", "Ga", "As", "Ga", "As", "Ga", "As", "Ga", "As", "Ga", "As", "Ga", "As", "Ga", "As", "Ga", "As", "Ga", "As", "Ga", "As", "Ga", "As", "Ga", "As", "Ga", "As", "As", "As", "Ga", "Ga", "Ga", "Ga", "As", "As", "As", "Zr", "Zr", "Ga", "As", "Zr", "Zr", "Ge", "Ge", "Zr", "Zr", "Ge", "Ge", "Zr", "Zr", "Ge", "Ge", "Zr", "Zr", "Ge", "Ge", "Zr", "Zr"], "cartesian_positions_angstrom": [[0.093, 1.714, -17.003], [-4.473, 4.551, -16.774], [-5.221, 1.598, -16.341], [-2.196, 5.78, -15.826], [-2.931, 2.789, -15.38], [-7.494, 5.705, -15.154], [-0.312, 3.028, -14.426], [-5.208, 4.382, -14.167], [-5.975, 1.631, -13.688], [-2.65, 4.521, -13.314], [-0.696, 0.631, -12.915], [-3.348, 1.671, -12.876], [-7.41, 4.264, -12.141], [-5.024, 3.662, -11.333], [-2.113, 1.398, -10.264], [-5.895, 1.571, -10.057], [-7.968, 5.8, -10.074], [-4.081, 5.556, -9.978], [-2.01, 2.773, -8.12], [-6.009, 2.862, -7.984], [-8.026, 4.282, -8.082], [-3.983, 4.226, -7.935], [-4.01, 0.0, -6.015], [-6.015, 1.418, -6.015], [0.0, 0.0, -6.015], [-2.005, 1.418, -6.015], [-2.005, 2.835, -4.01], [-4.01, 4.253, -4.01], [-6.015, 2.835, -4.01], [0.0, 4.253, -4.01], [0.0, 0.0, -2.005], [-2.005, 1.418, -2.005], [-4.01, 0.0, -2.005], [-6.015, 1.418, -2.005], [-6.015, 2.835, 0.0], [0.0, 4.253, 0.0], [-2.005, 2.835, 0.0], [-4.01, 4.253, 0.0], [-4.01, 0.0, 2.005], [-6.015, 1.418, 2.005], [0.0, 0.0, 2.005], [-2.005, 1.418, 2.005], [-2.005, 2.835, 4.01], [-4.01, 4.253, 4.01], [-6.015, 2.835, 4.01], [0.0, 4.253, 4.01], [0.0, 0.0, 6.015], [-2.005, 1.418, 6.015], [-4.01, 0.0, 6.015], [-6.015, 1.418, 6.015], [-4.02, 4.162, 7.915], [-8.009, 4.291, 8.072], [-6.052, 2.798, 8.03], [-1.948, 2.837, 8.062], [-4.063, 5.729, 9.702], [-7.991, 5.546, 10.208], [-2.14, 1.497, 10.142], [-6.078, 1.518, 10.097], [-3.681, 4.457, 11.818], [-4.304, 1.694, 12.205], [-1.244, 5.97, 12.645], [-1.865, 3.075, 12.811], [-6.653, 5.961, 13.272], [-7.363, 3.238, 13.861], [-4.434, 4.721, 14.362], [-5.098, 2.046, 14.77], [-1.715, 4.711, 15.038], [-2.488, 1.802, 15.444], [-7.437, 6.083, 15.98], [-0.227, 3.099, 16.434], [-4.797, 5.987, 16.761], [-5.597, 3.262, 17.205], [-2.503, 4.711, 17.695], [-3.296, 2.013, 18.131], [-7.868, 4.853, 18.42], [-0.66, 1.896, 18.875], [-5.594, 6.124, 19.386], [-6.39, 3.15, 19.829], [-2.931, 6.008, 20.122], [-3.747, 3.299, 20.584], [-0.655, 4.694, 21.048]]}}], "notes_on_the_results": {"notes": ["in cell 1 the two interfaces together are rich in the semiconductor's anions, as the search could choose among a face's endings and add atoms; a real contact with fewer to draw on could have another barrier", "in 1 of its 2 cells the two crystals have mixed, so the interface isn't abrupt: the barrier there is that of the mixed layer found, and not of the contact's own crystal and face, and the interface energy includes the heat of that reaction, as far as this thin cell and short search let it go", "the search could add or remove atoms at the chemical potentials given, as if from a reservoir, and the interface energy includes what that gained; had the two crystals been their only source, with pure elements left over, the same cells would give 1.17 J/m², or less if those elements reacted in turn", "the calculated gap is 0.2 to 0.4 eV narrower than the measured one"]}, "run_times": ["structure search with the learned potential PET-MAD, 3 runs (81 to 128 atoms): 383 to 650 s each on 16 vCPUs (AMD EPYC).", "r²SCAN relaxation in our DFT code, 2 runs (81 to 84 atoms): 60 to 74 s each on 16 vCPUs (AMD EPYC, Intel Xeon).", "r²SCAN single point in our DFT code (84 atoms): 222 s on 16 vCPUs (AMD EPYC).", "r²SCAN single point in our DFT code (81 atoms): 154 s on 16 vCPUs (AMD EPYC)."]}